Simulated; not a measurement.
{"formula": "Cu2GaAsSe4", "space_group": "I-42m", "property": "spin–orbit splittings at the band edges", "method": {"name": "r²SCAN with spin–orbit coupling", "program": "dft", "known_error": "In our tests on 11 semiconductors with no atom heavier than tellurium, r²SCAN's split-off energies were typically 5% under the measured ones (in Carrier and Wei, arXiv:cond-mat/0403409), while its gaps are usually too narrow, and its spin splittings have had only one test against measurement (Sakano et al., arXiv:1205.3005)."}, "notes": ["The bands, and so the gap, were made self-consistent with spin–orbit coupling, with no atom moved.", "Coordinates of k are in the reciprocal axes of the conventional cell.", "The remaining notes are on the crystal's structure and ground state.", "r²SCAN puts Cu's and Ag's filled d levels too high, so such a compound's gap is typically 0.6 to 1.1 eV too narrow, and can close."], "caution": "Some of these results are doubtful; see the notes after them.", "structure": {"cell": {"a": 5.71, "c": 11.322}, "sites": [["Cu", "4d", 0, 0.5, 0.25], ["Ga", "2a", 0, 0, 0], ["As", "2b", 0, 0, 0.5], ["Se", "8i", 0.2347, 0.2347, 0.1351]], "relaxed_in": "r²SCAN", "starting_structure": "a calculated one from the Alexandria database"}, "values": {"r²SCAN_gap_without_the_coupling_eV": 0.12, "r²SCAN_gap_with_the_coupling_eV": 0.12, "valence_top_at": "near k = (0.51, 0, 0.46)", "conduction_bottom_at": "near k = (0.01, 0, 0.99)", "valence_spin_splitting_meV": 7, "valence_spin_splitting_coefficient_α_eV_Å": 0.19, "conduction_spin_splitting_meV": 5, "conduction_spin_splitting_coefficient_α_eV_Å": 0.21}, "ground_state": {"method": "r²SCAN", "program": "dft", "energy_above_hull_meV_per_atom": 114, "magnetic_order": "none"}, "notes_on_the_results": {"notes": ["r²SCAN's gap with the coupling, 0.12 eV, is well under HSE06's with spin–orbit coupling, 0.48, which can make the spin splittings many times too large.", "Without the coupling, neither edge is a threefold level that lies clear of the other bands, so no split-off energy is given.", "Spins at the valence edge: the band's two branches lie 6.7 meV apart. The edge lies 0.021 Å⁻¹ from the zone-boundary point k = (0.5, 0, 0.5), where time reversal makes them meet, and 1.4 meV higher than the band there. Near that point they part by 2αk, with a linear coefficient α of 0.19 eV Å roughly along [2 0 −1], 0.12 along [0 1 0], and next to nothing at right angles to both. The spins point towards the point or away from it, in a radial pattern, one way where k lies roughly along [3 0 −1] and the other way where it lies across that. Their component along any one axis makes up at most 71% of their squared length, with each direction of k weighted by its splitting squared. The points that are equivalent to it, or nearly, have other axes, and over them all the share is 49%. Rashba's pattern makes up 12% of the spins' squared length, with the same weights.", "Spins at the conduction edge: the band's two branches lie 4.8 meV apart. The edge lies 0.013 Å⁻¹ from the zone-boundary point k = (0, 0, 1), where time reversal makes them meet, and under 1 meV lower than the band there. Near that point they part by 2αk, with a linear coefficient α of 0.21 eV Å across [0 0 1] and next to nothing along it. The spins turn the opposite way to k as k goes round the point, in Dresselhaus's pattern. Their component along any one axis makes up at most 50% of their squared length, with each direction of k weighted by its splitting squared. Rashba's pattern makes up 0% of the spins' squared length, with the same weights."]}, "run_times": {"this_property": ["r²SCAN+SOC single point with band energies (8 atoms, 75 k-points, with a search for the band edges over many further k-points): 25 s on 16 vCPUs (AMD EPYC)."]}}